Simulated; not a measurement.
{"formula": "Y2RuSi2", "space_group": "P4/mbm", "property": "Bader charges", "method": {"name": "r²SCAN, with Bader's analysis of the density", "program": "our DFT code", "known_error": "In our tests on over 100 crystals, our DFT code's and VASP's mean charges of an element differed by 0.01 e in the median, and by about 0.3 e at most, in perchlorates, where our DFT code's match a calculation with all the electrons."}, "notes": ["A Bader charge is not an oxidation state: in a salt it's usually smaller, and in an alloy it also counts how the atoms share the space.", "Our own script averages the atoms' charges, and gives any maximum of the density on a bond between two like atoms of a non-metal or metalloid to those atoms.", "Electrons between the atoms, as in an electride, count as an atom's unless the density has a maximum there."], "structure": {"cell": {"a": 6.664, "c": 4.308}, "sites": [["Y", "4g", 0.1762, 0.6762, 0], ["Ru", "2b", 0, 0, 0.5], ["Si", "4h", 0.3697, 0.8697, 0.5]], "relaxed_in": "r²SCAN", "starting_structure": "a calculated one from the Alexandria database"}, "values": {"mean_charges_e": {"Y": 1.58, "Ru": -1.01, "Si": -1.08}, "mean_basin_volumes_Å3": {"Y": 15.0, "Ru": 24.2, "Si": 20.7}}, "ground_state": {"method": "r²SCAN", "program": "our DFT code", "energy_above_hull_meV_per_atom": 110, "magnetic_order": "none"}, "notes_on_the_results": {"notes": ["The remaining notes are on the crystal's structure and ground state.", "The crystal lies 110 meV per atom above another structure of this formula, one built by analogy with a form of Y₂RuGe₂, in space group C2/m."]}, "run_times": {"this_property": ["Our DFT code, r²SCAN single point with Bader charges (10 atoms, 448 k-points): 33 s on 4 vCPUs (Intel Xeon)."]}}